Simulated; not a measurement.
{"formula": "Zr8CN2", "space_group": "C2/m", "property": "surface energy and work function", "of": {"face": "(1 1 0)", "termination": "half a plane of C, with Zr at 0.66 Å beneath it as cut"}, "method": {"name": "r²SCAN on a slab", "program": "dft", "known_error": "In our r²SCAN tests, work functions were 0.2 eV too low on average and up to 0.7 (37 faces of 16 crystals), and five elements' mean surface energies within 21% of measurement; compounds' are untested."}, "notes": ["The surface stress is rough: in our test on one face of a metal, it went from 0.8 to 1.9 N/m with the mesh and the thickness.", "The cut leaves half of one plane on each side, and a face that ends in a whole plane can have very different values.", "The cut breaks 31.2 Zr–Zr (3.05 to 3.42 Å) and 9.4 Zr–C (2.26 to 2.27 Å) bonds per nm², for the two new faces together.", "The slab is bare and stoichiometric. A learned potential (PET-OMat) chose its cut and starting positions, from which r²SCAN relaxed it. A reconstruction may have been missed, and no other thickness was tried."], "caution": "Some of these results are doubtful; see the notes after them.", "structure": {"cell": {"a": 10.392, "b": 7.702, "c": 4.95, "beta": 90.68}, "sites": [["Zr", "4i", 0.1779, 0, 0.742], ["Zr", "4i", 0.3937, 0, 0.248], ["Zr", "8j", 0.1036, 0.21, 0.2399], ["C", "2a", 0, 0, 0], ["N", "4i", 0.3897, 0, 0.7476]], "relaxed_in": "r²SCAN", "starting_structure": "a calculated one from the Alexandria database", "slab": {"atoms": 44, "thickness_A": 12.4, "surface_cell": {"a": 8.11, "b": 8.18, "gamma": 105.1}}}, "values": {"surface_energy_J_per_m2": 2.06, "work_function_eV": 3.05, "tensile_surface_stress_averaged_over_directions_N_per_m": 2.3, "outer_atoms_move_out_from_slab_middle_A": {"C": -2.11}}, "ground_state": {"method": "r²SCAN", "program": "dft", "energy_above_hull_meV_per_atom": 80, "magnetic_order": "none"}, "notes_on_the_results": {"notes": ["Relaxing forms new Zr–C bonds of 2.35 Å in place of severed ones.", "It moves C atoms by up to 2.4 Å, so the values are of a face that has rearranged, and may no longer end as it was cut."]}, "run_times": {"this_property": ["The learned potential PET-OMat, first guess at the structure, which DFT may not use (11 atoms): 11 s on 4 vCPUs (AMD EPYC).", "The learned potential PET-OMat, screening and relaxations of candidate slabs, 3 runs (at most 112 atoms): from 29 s (1 face) to 3.4 min (12 faces) on 16 vCPUs, summing to 5.2 min.", "r²SCAN relaxation in a fixed cell, 3 runs (cell with vacuum): from 25 s (33 atoms, 36 k-points, 6 steps) to 2.8 min (44 atoms, 25 k-points, 10 steps) on 16 vCPUs, summing to 3.9 min.", "r²SCAN single point, 6 runs: from 17 s (11 atoms, 1,134 k-points) to 72 s (44 atoms, 49 k-points, cell with vacuum) on 16 vCPUs (AMD EPYC), summing to 4.0 min.", "Together these used 3.5 vCPU-hours.", "These runs were for 3 cuts of its faces together."]}}